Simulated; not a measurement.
{"formula": "CaHfS3", "space_group": "Pnma", "property": "point defect", "of": {"defect": "Nb on Hf's site"}, "method": {"name": "r²SCAN supercell at one k-point, searched from several starting structures in PBEsol, corrected for its size, and set against HSE06's band edges", "program": "VASP 6.6.1, with our DFT code for the band edges and the permittivity, and pydefect 0.10.1 for the correction", "known_error": "Twenty donors' levels were 0.15 eV from measured ones on average, but the seven deeper than 0.1 eV were 0.4 off and the worst 1.4; formation energies were 0.5 eV off for Schottky and Frenkel pairs, nearly all in halides, and a like calculation of neutral oxygen vacancies was 0.8 eV off."}, "notes": ["Charges from +1 to −3 were calculated, in a supercell of 60 atoms whose images lie 9.6 Å apart. There, at one mean-value k-point, away from Γ, VASP relaxed 20 defect structures with PBEsol, and then, with r²SCAN, the best at each charge that the defect held. A relaxation stops, often at its first step in the second functional, once it is predicted to gain under 4 meV more in the first or 8 meV in the second, and that gain is counted. One that runs out of steps may have up to 50 meV left. The size correction (after Kumagai and Oba) uses a static permittivity of 32 to 34 by axis.", "The remaining notes are on the crystal's structure and ground state.", "The gap in r²SCAN is typically 20 to 30% too narrow, by our tests."], "caution": "Some of these results are doubtful; see the notes after them.", "values": {"host_band_gap_eV": 2.34, "stable_charges": [1, 0, -1, -2], "further_charges_may_be_stable": true, "transition_levels": [{"charges": "+1/0", "above_valence_band_eV": 1.41, "below_conduction_band_eV": 0.93}, {"charges": "0/-1", "above_valence_band_eV": 1.8, "below_conduction_band_eV": 0.54}, {"charges": "-1/-2", "above_valence_band_eV": 2.19, "below_conduction_band_eV": 0.15}], "formation_energy_with_fermi_level_at_valence_band_top_eV": {"+1": -0.43, "0": 0.98, "-1": 2.78, "-2": 4.97}, "formation_energy_with_fermi_level_in_mid_gap_eV": 0.74, "growth_for_these_energies": {"favours_the_defect": "most", "chemical_potentials_from_elements_at_0_K_eV": {"Nb": -3.44, "Hf": -5.18}, "in_equilibrium_with": ["the phases into which the crystal would decompose, in its place", "solid HfS₂ from the Materials Project", "solid Ca₆HfS₈ (structure by analogy)", "solid NbS₃ from the Materials Project", "solid CaNb₃S₆ (structure by analogy)"]}, "unpaired_electrons": {"+1": 0, "0": 1, "-1": 2, "-2": 3}, "capture_of_a_carrier": {"charge_before": 0, "captures": "hole", "zero_phonon_line_eV": 1.41, "relaxation_energy_eV": 0.34, "mean_phonon_energy_meV": 41, "huang_rhys_factor": 8.3, "classical_barrier_to_nonradiative_capture_eV": 0.84, "emission_peak_if_radiative_eV": 1.07, "emission_width_at_300_K_eV": 0.34}}, "structure": {"cell": {"a": 6.999, "b": 9.562, "c": 6.533}, "sites": [["Ca", "4c", 0.0908, 0.25, 0.4681], ["Hf", "4a", 0, 0, 0], ["S", "4c", 0.4672, 0.25, 0.622], ["S", "8d", 0.1911, 0.5616, 0.6841]], "relaxed_in": "r²SCAN", "starting_structure": "a calculated one from the Materials Project"}, "ground_state": {"method": "r²SCAN", "program": "our DFT code", "energy_above_hull_meV_per_atom": 30, "magnetic_order": "none"}, "notes_on_the_results": {"notes": ["Aligned by the mean electrostatic potential, HSE06's valence-band top lies 0.33 eV below r²SCAN's, and its conduction-band bottom 0.17 eV above r²SCAN's, whose gap is 1.85 eV with the supercell's settings. These values leave out spin–orbit coupling, which narrows the ground state's gap by 0.06 eV. Unless it is said below, a deep level stays put while those edges move, so its depth changes by that edge's shift.", "At a charge of +1, it has 6 S at 2.45 to 2.49 Å, where Hf had 6 S at 2.53 Å. At a charge of 0, with one unpaired electron and 87% of the atoms' spin on one Nb, it has 6 S at 2.48 to 2.54 Å, where Hf had 6 S at 2.53 Å. At a charge of −1, with two unpaired electrons and 85% of the atoms' spin on one Nb, it has 6 S at 2.54 to 2.58 Å, where Hf had 6 S at 2.53 Å. At a charge of −2, with three unpaired electrons and 78% of the atoms' spin on one Nb, it has 6 S at 2.57 Å, where Hf had 6 S at 2.53 Å.", "These energies put the crystal 30 meV per atom above its competing phases of other formulas, which is within the functional's error, so it is taken as level with them, which narrows the chemical potentials' range or fixes them.", "At a charge of 0 the defect can capture a hole from the valence-band top, which frees 1.41 eV. The atoms then move, by 1.4 amu^½ Å in mass-weighted distance, and give 0.34 eV to phonons, so the emission peaks at 1.07 eV. Of that relaxation, 0.17 eV is the correction for the cell's size, mostly for the ions' polarisation beyond it. The motion and its forces are only those within the cell. By the forces that set off that motion, the phonons' mean energy is 41 meV, and so the Huang–Rhys factor is 8.3. That makes the band 0.28 eV wide at half its height in the cold, and 0.34 eV at 300 K. The two states' parabolas cross 0.84 eV up, which is the classical barrier to capture without light. Any error in HSE06's gap passes into these energies. Stiff modes rule the phonons' mean energy, so the Huang–Rhys factor is a lower bound. In our tests in GaN, this method's emission peaks were 0.15 to 0.9 eV too low.", "Where Nb has a partly filled d or f shell, its levels are less sure, since r²SCAN misplaces such a shell. At a charge of −3 a state with two unpaired electrons lay lowest in PBEsol, but had some of its charge in a band. So the one that was kept, with no unpaired electrons, may be an excited state, and that charge more stable than it seems. That near the conduction-band bottom, and at so high a charge, (−1/−2) may not lie in the gap at all, given the error of the correction for the cell's size.", "With the Fermi level at the valence-band top, the formation energy is 8.32 eV at a charge of −3. By these runs that charge is never stable, and in a larger cell the defect may not keep it.", "With the Fermi level less than 0.43 eV above the valence-band top its energy is below zero, so it would form until it had pushed the Fermi level back.", "The level (−1/−2) lies inside r²SCAN's own conduction band, and would leave the gap if it moved with that edge to HSE06's. Each charge's spin was chosen at a k-point that splits degenerate levels, and in PBEsol unless another came close there, so a higher one may be the true one. Only the nearest neighbours are listed, so longer bonds may be left out."]}, "run_times": {"this_property": ["Our DFT code, r²SCAN single point (20 atoms, 24 k-points): 15 s on 4 vCPUs (AMD EPYC).", "Our DFT code, HSE06 single point with band energies (20 atoms, 24 k-points, bands at 4 k-points): 3.3 min on 16 vCPUs (AMD EPYC).", "Our DFT code, r²SCAN single point with band energies (20 atoms, 54 k-points, bands at 4 k-points): 21 s on 4 vCPUs (AMD EPYC).", "Our DFT code, r²SCAN DFPT Γ-point phonons, permittivity and Born charges with their ground state (20 atoms, 36 k-points, further k-points of its own for the field's response): 2.5 min on 16 vCPUs (AMD EPYC).", "pydefect, finite-size charge corrections, 25 runs: 2 to 3 s each on 4 vCPUs (AMD EPYC), summing to 62 s.", "Its runs, timed or not, include those on the perfect crystal, and any on an element, but not those behind its hull of competing phases."]}}